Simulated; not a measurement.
{"formula": "NaLiCu2Cl4", "space_group": "I-42m", "property": "relaxed structure and formation energy", "method": {"name": "r²SCAN", "program": "dft", "known_error": "On oxides and halides in our tests, it missed measured formation enthalpies by 0.07 eV per atom and volumes by 1% on average. Its competing phases and elements may have used any of our builds. Put on one zero, their energies agreed within 0.13 meV per atom in nine of ten, but about one magnetic run in fifty ended in another state."}, "notes": ["A learned potential took the relaxation's first steps, and DFT finished it. No distortion of lower symmetry was looked for, except any that an order of spins or orbitals brings, so the crystal may be unstable against one.", "The hull is built from a list of measured and predicted phases of these elements, in the same method. Most of those were relaxed by a learned potential and then loosely by DFT, which in a few left the potential's cell as it was.", "In our tests the cohesive energies of 22 transition metals missed by 0.4 eV per atom on average, and a compound carries its elements' errors in proportion.", "The formation energy is relative to bcc Na, bcc Li, fcc Cu and Cl₂ molecules.", "Our list of phases has no other structure of this formula, so none was compared.", "r²SCAN binds monovalent Cu in halides too weakly against divalent Cu and the metal, by 0.3 to 0.5 eV for each Cu atom in our tests against measurement. So it makes the real CuCl, CuBr and CuI unstable, and halides with less Cu too stable.", "r²SCAN puts Cu's and Ag's filled d levels too high, so such a compound's gap is typically 1 to 2 eV too narrow, and can close."], "structure": {"cell": {"a": 5.65, "c": 10.771}, "sites": [["Na", "2a", 0, 0, 0], ["Li", "2b", 0, 0, 0.5], ["Cu", "4d", 0, 0.5, 0.25], ["Cl", "8i", 0.2281, 0.2281, 0.3621]], "relaxed_in": "r²SCAN", "before_relaxation": {"source": "a calculated one from the Alexandria database", "space_group": "I-42m", "cell": {"a": 5.715, "c": 10.852}, "sites": [["Na", "2a", 0, 0, 0], ["Li", "2b", 0, 0, 0.5], ["Cu", "4d", 0, 0.5, 0.25], ["Cl", "8i", 0.2281, 0.2281, 0.3617]]}}, "values": {"formation_energy_eV_per_atom": -1.28, "energy_above_hull_meV_per_atom": 65, "cohesive_energy_eV_per_atom": 3.23, "band_gap_eV": 2.06, "gap_is_direct": true, "least_direct_gap_eV": 2.06, "density_g_per_cm3": 2.89, "volume_Å3_per_atom": 21.49, "magnetic_order": "none", "dimensions_of_bonding": 3, "is_polar": false, "nearest_neighbours_Å": {"Cu–Cl": 2.34, "Li–Cl": 2.35, "Na–Cl": 2.63}, "neighbours": {"Na": "4 Cl at 2.63 Å [NaCl₄ tetrahedron]", "Li": "4 Cl at 2.35 Å [LiCl₄ tetrahedron, angles 102 to 114°]", "Cu": "4 Cl at 2.34 Å [CuCl₄ tetrahedron, angles 105 to 118°]", "Cl": "2 Cu at 2.34 Å, 1 Li at 2.35 Å and 1 Na at 2.63 Å"}, "shortest_distances_of_other_pairs_Å": {"Na–Cu": 3.9, "Li–Cu": 3.9, "Na–Li": 4.0, "Cu–Cu": 4.0}, "lowest_mixture_of_other_formulas": [{"formula": "Cu3Cl4", "space_group": "I-42m", "share_of_atoms": 0.438, "formation_energy_eV_per_atom": -0.693, "structure_is_from": "OQMD"}, {"formula": "LiCl", "space_group": "Fm-3m", "share_of_atoms": 0.25, "formation_energy_eV_per_atom": -2.071, "structure_is_from": "the Materials Project"}, {"formula": "NaCl", "space_group": "Fm-3m", "share_of_atoms": 0.25, "formation_energy_eV_per_atom": -2.098, "structure_is_from": "the Materials Project"}, {"formula": "Cu", "share_of_atoms": 0.062}], "energy_above_that_mixture_meV_per_atom": 65}, "notes_on_the_results": {"notes": ["Through its 4 Cl, Na shares corners with 4 Li and 8 Cu. Through its 4 Cl, Li shares corners with 4 Na and 8 Cu. Through its 4 Cl, Cu shares corners with 4 Na, 4 Li and 4 Cu (Cu–Cl–Cu 117°).", "No moments survive from a start with parallel spins.", "The band gap is direct, at Γ."]}, "run_times": {"relaxation_and_ground_state": ["The learned potential PET-MAD, first guess at the structure, which DFT may not use (8 atoms): 15 s on 4 vCPUs (AMD EPYC).", "r²SCAN single point, 2 runs (8 atoms): 10 s (245 k-points) and 14 s (75 k-points, spin-polarised) on 4 vCPUs (Intel Xeon).", "r²SCAN relaxation (8 atoms, 75 k-points, 5 steps): 11 s on 4 vCPUs (Intel Xeon).", "r²SCAN single point with band energies, 2 runs (8 atoms, 75 k-points): 7 s (bands at 3 k-points) and 11 s (bands at 38 k-points) on 4 vCPUs (Intel Xeon).", "Together these used 4.5 vCPU-minutes."]}}